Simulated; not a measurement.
{"formula": "NbW4Mo", "space_group": "C2/m", "property": "plasma frequency and Fermi velocity", "method": {"name": "r²SCAN", "program": "The DFT code and BoltzTraP2 26.3.1", "known_error": "In our tests on 28 metals, its plasma frequencies missed the measured ones by 13% in the median and were mostly too high, most of all in the magnets Fe and FeSn, at 1.7 and 2.6 times the measured."}, "notes": ["BoltzTraP2 interpolated the bands from 4202 irreducible k-points. The sums over the Fermi surface are at 300 K, without spin–orbit coupling. The plasma frequency is Drude's, unscreened. All electrons are taken to have one mean free path λ, which isn't calculated. Correlations that make electrons heavier are left out."], "values": {"plasma_frequency_eV": 6.83, "rms_fermi_velocity_1e5_m_per_s": 8.75, "resistivity_times_mean_free_path_1e-16_ohm_m2": 9.61, "lowest_plasma_frequency_eV": 6.64, "highest_plasma_frequency_eV": 6.93, "resistivity_times_mean_free_path_along_best_axis_1e-16_ohm_m2": 9.34, "resistivity_times_mean_free_path_along_worst_axis_1e-16_ohm_m2": 10.0}, "structure": {"cell": {"a": 9.554, "b": 4.506, "c": 5.506, "beta": 125.17}, "sites": [["Nb", "2a", 0, 0, 0], ["W", "4i", 0.3313, 0, 0.6647], ["W", "4i", 0.3353, 0, 0.1684], ["Mo", "2c", 0, 0, 0.5]], "relaxed_in": "r²SCAN", "starting_structure": "a calculated one from the Alexandria database"}, "ground_state": {"method": "r²SCAN", "program": "dft", "energy_above_hull_meV_per_atom": 7, "magnetic_order": "none"}, "notes_on_the_results": {"notes": ["The plasma frequency is 6.93 eV at 2° from the normal to the bc plane, 6.91 along b and 6.64 at 2° from c, with a root mean square of 6.83. On their own k-mesh, these sums have 0.38 states per eV and atom at the Fermi level.", "The resistivity times λ is 9.34 × 10⁻¹⁶ Ω m² normal to the bc plane, 9.51 along b and 10.0 along c, with a harmonic mean of 9.61."]}, "run_times": {"this_property": ["r²SCAN single point with band energies (6 atoms, 480 k-points, bands at 198 k-points): 25 s on 4 vCPUs (AMD EPYC).", "r²SCAN single point with band energies, 8 runs (6 atoms, 480 k-points): from 10 s (bands at 614 k-points) to 20 s (bands at 1,482 k-points) on 16 vCPUs (AMD EPYC), summing to 1.7 min.", "BoltzTraP2, band interpolation and Boltzmann transport, 3 runs (6 atoms, 5 bands): from 10 s (198 irreducible k-points) to 14 s (1,482 irreducible k-points) on 4 vCPUs (AMD EPYC), summing to 34 s.", "BoltzTraP2, band interpolation and Boltzmann transport (6 atoms, 5 bands, 4,202 irreducible k-points): 46 s on 32 vCPUs (AMD EPYC).", "Together these used 55 vCPU-minutes."]}}